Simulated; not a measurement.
{"formula": "Gd(NO3)(OH)2", "space_group": "P2_1", "property": "relaxed structure and ground state", "method": {"name": "r²SCAN+D3", "program": "dft", "in_general": "The crystal is relaxed with density functional theory in a plane-wave PAW code, using r²SCAN+D3, with spin. That is r²SCAN, a meta-GGA functional, with the D3(BJ) correction for dispersion forces. DFT starts from a learned potential's guess (PET-MAD or PET-OMat) where that lies near the starting structure, and from the starting structure too where the guess goes far. A few collinear magnetic orders are tried wherever a moment survives, and the relaxation keeps the starting symmetry unless such an order lowers it. All this is at 0 K, for perfectly ordered crystals, without zero-point energy, spin–orbit coupling or a Hubbard U. D3 adds an attraction between pairs of atoms, whose strength goes by their elements and their numbers of neighbours. It is used with Becke–Johnson damping and without its three-body term. D4 has one, but its pair terms differ too, since they depend on charges and have other fitted numbers. In the binding between layers, chains or molecules, that difference outweighed the triples in about half of 38 crystals that we compared. For some elements the pairs' strength can change abruptly with the number of neighbours, which put steps of up to 75 meV per atom in the energies of their measured crystals as we scaled the cells. Such steps turned up with Cr, Mn, Fe, Co, Ni, Ge, Mo, Tc, Ru, Pd, In, Sn, W, Re, Tl and Pb, though seldom with some of them."}, "values": {"volume_Å3_per_atom": 9.86, "density_g_per_cm3": 4.74, "formation_energy_eV_per_atom": -1.635, "band_gap_eV": 4.14, "least_direct_gap_eV": 4.14, "magnetic_order": "antiferromagnetic", "net_spin_moment_μB_per_formula_unit": 0.0, "largest_atomic_spin_moment_μB": 6.89}, "structure": {"cell": {"a": 6.268, "b": 3.715, "c": 7.677, "beta": 96.87}, "sites": [["Gd", "2a", 0.2366, 0, 0.4065], ["N", "2a", 0.2796, 0.3753, 0.0693], ["H", "2a", 0.0979, 0.9975, 0.7601], ["H", "2a", 0.3345, 0.48, 0.6908], ["O", "2a", 0.022, 0.0052, 0.6428], ["O", "2a", 0.1547, 0.1139, 0.0788], ["O", "2a", 0.3129, 0.5083, 0.9303], ["O", "2a", 0.3736, 0.4961, 0.2146], ["O", "2a", 0.3769, 0.494, 0.574]], "relaxed_in": "r²SCAN+D3", "starting_structure": "a measured one from the Crystallography Open Database", "before_relaxation": {"space_group": "P2_1", "cell": {"a": 6.355, "b": 3.723, "c": 7.749, "beta": 96.92}, "sites": [["Gd", "2a", 0.2369, 0, 0.4086], ["N", "2a", 0.2769, 0.3697, 0.0728], ["H", "2a", 0.0838, 0.9987, 0.7533], ["H", "2a", 0.3261, 0.4976, 0.6797], ["O", "2a", 0.02, 0.0097, 0.6403], ["O", "2a", 0.1529, 0.1111, 0.0842], ["O", "2a", 0.3104, 0.5017, 0.9319], ["O", "2a", 0.371, 0.4787, 0.2138], ["O", "2a", 0.3785, 0.5037, 0.5749]]}}, "measured": ["Measured at an unlisted temperature: a = 6.355 Å, b = 3.723 Å, c = 7.749 Å and β = 96.92° (Song et al., Chemistry of Materials, 2017; COD 4002700). The relaxed volume is 2.5% smaller. In the measured cell, the relaxed fractional coordinates put every atom but H within 0.06 Å of its measured place, and every H within 0.13 Å. A measured place of H is often rough, above all where it was found with X-rays, which hardly see H and put it too near the atom that it is bonded to."], "notes_on_the_results": {"notes": ["Relaxed Gd(NO₃)(OH)₂: space group P2_1, 18 atoms in the primitive cell, 9.86 Å³ per atom, 4.74 g/cm³", "Neighbours: Gd has 9 O at 2.35 to 2.59 Å. N has 3 O (1 at 1.22, 1 at 1.25 and 1 at 1.28 Å). H1 has 1 O at 0.97 Å, and faces 1 O at 2.47 Å (O–H···O 156°). H2 has 1 O at 0.97 Å, and faces 1 O at 1.86 Å (O–H···O 167°). O1 and O5 have 1 H at 0.97 Å and 3 Gd at 2.35 to 2.48 Å. O2 has 1 N at 1.25 Å and 1 Gd at 2.54 Å. O3 has 1 N at 1.22 Å. O4 has 1 N at 1.28 Å and 2 Gd at 2.57 and 2.59 Å. The shortest Gd–Gd distance is 3.71 Å.", "The strongest bonds, judged by their lengths, form layers, and the shortest contact between those is H–O at 1.86 Å. Between atoms other than H it is O–O at 2.81 Å.", "DFT ends in this structure both from the starting structure and from a learned potential's guess.", "Formation energy: −1.635 eV per atom, from ferromagnetic hcp Gd (space group P6_3/mmc), N₂ molecules, H₂ molecules and O₂ molecules.", "Magnetism: antiferromagnetic, with no net moment. Spins are opposed in all of the Gd–Gd pairs at 3.71 Å and in half at 3.91 Å. The spins form alternating (012) layers, 2.7 Å apart. The moments within atomic spheres, whose radii are about 0.4 of each atom's shortest bond and so grow with it, are Gd ±6.89 μB.", "This is the lowest state found from ten collinear starts. On the structure relaxed from parallel spins, rougher runs with fewer k-points give the states these energies in meV per Gd, by the share of Gd–Gd pairs that are opposed: this order (all at 3.71 Å, half at 3.91 Å, none at 6.27 Å and half at 6.84 Å), −0.9; all at 3.71 Å, half at 3.91 Å, all at 6.27 Å and half at 6.84 Å, −0.9; none at 3.71 Å, all at 3.91 Å, none at 6.27 Å and all at 6.84 Å, −0.5; none at 3.71 Å, all at 3.91 Å, none at 6.27 Å and none at 6.84 Å, −0.5; parallel, 0. With the full k-points, and relaxed only where that promised a gain, this state lies 0.9 meV per Gd below parallel spins. Relaxing this order promised next to no gain, so its structure is the one to which the parallel start relaxed. The list leaves out further states, from −0.4 up.", "Band gap (r²SCAN+D3): 4.14 eV, direct. That is in the zone of the magnetic cell, which is twice as large as the crystal's primitive cell and folds its bands."]}, "run_times": {"this_calculation": ["r²SCAN+D3 single point, 11 runs (spin-polarised): from 10 s (18 atoms, 36 k-points, light settings) to 18 s (18 atoms, 54 k-points) on 4 vCPUs (AMD EPYC), summing to 2.5 min.", "r²SCAN+D3 single point, 4 runs (36 atoms, spin-polarised, light settings): from 7 s (20 k-points) to 15 s (18 k-points) on 16 vCPUs, summing to 40 s.", "r²SCAN+D3 relaxation, 5 runs (spin-polarised): from 12 s (18 atoms, 36 k-points, 6 steps) to 79 s (36 atoms, 120 k-points, 2 steps) on 16 vCPUs, summing to 2.7 min.", "r²SCAN+D3 single point with band energies, 3 runs (36 atoms, 120 k-points, spin-polarised): from 67 s (bands at 111 k-points) to 5.2 min (bands at 60 k-points) on 16 vCPUs, summing to 7.9 min.", "s-dftd3, D3 dispersion energies at several volumes (18 atoms): 1 s on 4 vCPUs (AMD EPYC).", "Together these used 3.2 vCPU-hours."]}}